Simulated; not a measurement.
{"formula": "Rb2PaS3", "space_group": "C2/m", "property": "effective masses", "method": {"name": "r²SCAN+rVV10 without spin–orbit coupling or phonons, as the bare bands' conductivity masses, averaged over each edge's carriers at 300 K", "program": "The DFT code and BoltzTraP2 26.3.1"}, "notes": ["A carrier's mass is the harmonic mean over directions.", "The distance to the next band is the least at one k-point, among the states within 0.1 eV of the edge.", "The moments are held in their order, which a real crystal may have lost at 300 K. Another order, even of nearly the same energy, can halve or double a heavy mass.", "Values are capped at 50 mₑ. A heavier mass is only rough, and the interpolation's noise can make it far too light.", "In reality an actinide's 5f bands are much changed by spin–orbit coupling and by correlation, which are left out, so the figures for any edge that is made of them are only a rough guide.", "Coordinates of k are in the reciprocal axes of the conventional cell.", "The remaining notes are on the crystal's structure and ground state.", "Few compounds of Pa have been made, so a missing competing phase is likelier than usual.", "A partly filled 5f shell has several states in r²SCAN, and a calculation can end in one that is up to 0.1 eV per atom above the lowest, with another gap and another ranking of the magnetic orders.", "r²SCAN puts the filled 5f levels of protactinium too high and the empty ones too low, so the real gap may be much wider than r²SCAN's.", "With spin–orbit coupling a gap in r²SCAN+rVV10 is usually too narrow, so it needn't be nearer the real one than the gap without.", "r²SCAN+rVV10 can choose the wrong magnetic order, or give one to a crystal that really has none."], "caution": "Some of these results are doubtful; see the notes after them.", "values": {"electron_mass_mₑ": 7.4, "electron_masses_by_direction_mₑ": {"at 18° from the normal to the ab plane": 5.4, "at 18° from a": 7.2, "along b": 12}, "electron_density_of_states_mass_mₑ": 7.9, "effective_density_of_conduction_states_at_300_K_per_cm3": 5.6e+20, "conduction_bottom_at": "zone-boundary point k = (0.5, 0.5, −0.5)", "distance_to_the_next_conduction_band_of_its_spin_eV": 0.04, "hole_mass_mₑ": "over 50", "hole_masses_by_direction_mₑ": {"at 12° from the normal to the ab plane": "over 50", "at 12° from a": "over 50", "along b": "over 50"}, "hole_density_of_states_mass_mₑ": 31, "effective_density_of_valence_states_at_300_K_per_cm3": 4.3e+21, "valence_top_at": "zone-boundary point k = (0, 1, 0)", "distance_to_the_next_valence_band_of_its_spin_eV": 2.14}, "structure": {"cell": {"a": 7.428, "b": 12.815, "c": 7.993, "beta": 108.19}, "sites": [["Rb", "2a", 0, 0, 0], ["Rb", "2d", 0, 0.5, 0.5], ["Rb", "4g", 0, 0.3484, 0], ["Pa", "4h", 0, 0.1679, 0.5], ["S", "4i", 0.1882, 0, 0.6976], ["S", "8j", 0.2403, 0.1904, 0.2967]], "relaxed_in": "r²SCAN+rVV10", "starting_structure": "a calculated one from the Alexandria database"}, "ground_state": {"method": "r²SCAN+rVV10", "program": "dft", "energy_above_hull_meV_per_atom": 0, "magnetic_order": "antiferromagnetic"}, "notes_on_the_results": {"notes": ["The valence band comes within 0.02 eV of its top at the zone-boundary point k = (0.5, 0.5, −0.5) too.", "Holes, whose edge lies at the zone-boundary point k = (0, 1, 0): 750 mₑ at 12° from the normal to the ab plane, 2100 at 12° from a and 2500 along b, with a harmonic mean of 1400. Their band comes within 0.02 eV of that edge at the zone-boundary point k = (0.5, 0.5, −0.5), where the gap counts as direct. Their density-of-states mass, with all bands and valleys, is 31.1 mₑ. At the edge's own wavevector, the next band of its spin lies 2.31 eV lower. Among the states within 0.1 eV of the edge, that vertical distance falls to about 2.14 eV.", "HSE06 puts the conduction bottom at zone-boundary point k = (0, 1, 0), so the electrons' masses may differ from these.", "The gap of these bands, 0.87 eV, is well under HSE06's, 2.45, so their edges may be other states than the real ones, or have other shapes.", "The remaining notes are on the crystal's structure and ground state.", "The ground state's moments on protactinium are the spins alone, without the orbital moments that spin–orbit coupling brings. The real moments on protactinium, and their order, may be quite different, or they may vanish."], "on_the_method": {"known_error": "We have no test on magnets or on bands as narrow as its electrons' and holes', whose masses depend strongly on the functional, and whose real carriers often hop as small polarons."}}, "run_times": {"this_property": ["r²SCAN+rVV10 single point with band energies, 5 runs (12 atoms, 5×5×5 k-mesh, spin-polarised): from 12 s (bands at 1 k-point) to 57 s (bands at 320 k-points) on 16 vCPUs, summing to 2.8 min.", "BoltzTraP2, band interpolation and Boltzmann transport (12 atoms, 10 bands, 278 irreducible k-points): 5 s on 4 vCPUs (AMD EPYC).", "Together these used 45 vCPU-minutes."]}}